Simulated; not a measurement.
{"formula": "ScCu4Au", "space_group": "F-43m", "property": "Mössbauer parameters", "of": {"nucleus": "197Au"}, "method": {"name": "r²SCAN", "program": "dft", "known_error": "In our tests on ten salts, and no alloy, its splittings missed the measured ones by 0.4 mm/s on average, and by as much where they were small."}, "notes": ["The parameters are for atoms at rest. They are calculated with harder PAW data than usual. Velocities are for the γ ray of 77.3 keV.", "The values leave out spin–orbit coupling."], "values": {"sites": {"Au": {"isomer_shift_mm_per_s": null, "quadrupole_splitting_mm_per_s": 0}}}, "structure": {"cell": {"a": 6.908}, "sites": [["Sc", "4a", 0, 0, 0], ["Cu", "16e", 0.6247, 0.6247, 0.6247], ["Au", "4c", 0.25, 0.25, 0.25]], "relaxed_in": "r²SCAN", "starting_structure": "a calculated one from the Open Quantum Materials Database"}, "ground_state": {"method": "r²SCAN", "program": "dft", "energy_above_hull_meV_per_atom": 0, "magnetic_order": "none"}, "notes_on_the_results": {"notes": ["At Au the isomer shift comes out as +2.27 mm/s.", "By Löwdin's projections, Au's d orbitals hold 9.67 electrons. These counts move charge from anions to cations, so they compare only between sites with like neighbours, and to about 0.03 electron.", "The isomer shift is against a source in Pt, from the density at the nucleus by a straight line that is fitted to the measured shifts of 12 sites. It misses those by nearly a fifth of their range, so the shift isn't given as a value."]}, "run_times": {"this_property": ["r²SCAN single point with electric field gradients, 2 runs (6 atoms, 800 eV cutoff): 37 s (13×13×13 k-mesh) and 64 s (17×17×17 k-mesh) on 4 vCPUs (AMD EPYC).", "r²SCAN single point (6 atoms, 10×10×10 k-mesh): 14 s on 4 vCPUs (AMD EPYC).", "Together these used 7.7 vCPU-minutes."]}}